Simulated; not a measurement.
{"formula": "BaGe2P2", "space_group": "P4_2mc", "property": "point defect", "of": {"defect": "P vacancy"}, "method": {"name": "HSE06 supercell at one k-point, with the atoms held where r²SCAN left them after a search in PBEsol, and corrected for its size", "program": "VASP 6.6.1, with our DFT code for the band gap and the permittivities, and pydefect 0.10.1 for the correction", "known_error": "Seven anion vacancies' levels were 0.5 eV from measured ones on average."}, "notes": ["Charges from +3 to −1 were calculated, in a supercell of 60 atoms whose images lie 10.8 Å apart. There, at one mean-value k-point, away from Γ, VASP relaxed 15 defect structures with PBEsol, and then, with r²SCAN, the best at each charge that the defect held. A relaxation stops, often at its first step in the second functional, once it is predicted to gain under 4 meV more in the first or 8 meV in the second, and that gain is counted. One that runs out of steps may have up to 50 meV left. The size correction (after Kumagai and Oba) uses a static permittivity of 16.9 to 19.1 by axis."], "caution": "Some of these results are doubtful; see the notes after them.", "structure": {"cell": {"a": 7.66, "c": 8.54}, "sites": [["Ba", "2a", 0, 0, 0], ["Ba", "2c", 0, 0.5, 0.0287], ["Ge", "4e", 0.1666, 0.5, 0.6174], ["Ge", "4e", 0.3321, 0.5, 0.369], ["P", "8f", 0.2349, 0.2503, 0.7588]], "relaxed_in": "r²SCAN", "starting_structure": "a measured one from the Crystallography Open Database"}, "values": {"host_band_gap_eV": 1.25, "stable_charges": [1, 0, -1], "transition_levels": [{"charges": "+1/0", "above_valence_band_eV": 0.62, "below_conduction_band_eV": 0.64}, {"charges": "0/-1", "above_valence_band_eV": 0.74, "below_conduction_band_eV": 0.51}]}, "ground_state": {"method": "r²SCAN", "program": "our DFT code", "energy_above_hull_meV_per_atom": 0, "magnetic_order": "none"}, "notes_on_the_results": {"notes": ["VASP then ran HSE06 on three of the defect's structures and on the perfect cell, with the atoms held. Those are the states that were stable in r²SCAN or might become so, and the hybrid hasn't tested any other charge. The valence-band top is the perfect cell's highest level, moved by r²SCAN's step from its k-point to the true top, and the gap of 1.3 eV is HSE06's by our DFT code.", "As the Fermi level rises through the gap, the defect's charge goes from +1 to 0, then −1. (+1/0) lies 0.62 eV above the valence-band top and 0.64 eV below the conduction-band bottom. (0/−1) lies 0.74 eV above the valence-band top and 0.51 eV below the conduction-band bottom.", "Counting from the valence-band top, the study from r²SCAN's energies, in the same gap, has (+1/0) at 0.55 eV; (0/−1) at 0.72 eV. Not all of that study's levels are settled.", "At a charge of +1, its 2 nearest Ge (at first 2.32 Å away) move about 0.2 Å inwards. At a charge of 0, with one unpaired electron and 41% of the atoms' spin on two Ge, its 2 nearest Ge (at first 2.32 Å away) move about 0.25 Å inwards. At a charge of −1, its 2 nearest Ge (at first 2.32 Å away) move by 0.2 to 0.4 Å inwards.", "The charge 0 is stable by only 0.06 eV, which is within this method's error, so it may not be stable at all.", "The remaining notes are on the crystal's structure and ground state.", "At its size, the gap in r²SCAN is typically 20 to 40% too narrow, by our tests, and can be under half the real one."]}, "run_times": {"this_property": ["Our DFT code, r²SCAN single point (20 atoms, 3×3×3 k-mesh): 14 s on 4 vCPUs (AMD EPYC).", "Our DFT code, HSE06 single point with band energies (20 atoms, 32 k-points, bands at 2 k-points): 2.1 min on 32 vCPUs (AMD EPYC).", "Our DFT code, r²SCAN single point with band energies (20 atoms, 54 k-points, bands at 4 k-points): 35 s on 4 vCPUs (AMD EPYC).", "Our DFT code, r²SCAN DFPT Γ-point phonons, permittivity and Born charges with their ground state (20 atoms, 48 k-points, 192-point k-mesh for the density and further k-points of its own for the field's response): 12 min on 4 vCPUs (Intel Xeon 6975P-C).", "pydefect, finite-size charge corrections, 17 runs: 1 to 3 s each on 4 vCPUs, summing to 35 s.", "Its runs, timed or not, include those on the perfect crystal, and the semilocal search for the defect's structures."]}}